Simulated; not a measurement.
{"formula": "V2WRu9", "space_group": "R3m", "property": "relaxed structure and formation energy", "method": {"name": "r²SCAN", "program": "dft", "known_error": "On alloys and other crystals with few anions or none in our tests, it missed measured formation enthalpies by 0.05 eV per atom and volumes by 1.5% on average. Its competing phases and elements may have used any of our builds. Put on one zero, their energies agreed within 0.13 meV per atom in nine of ten, but about one magnetic run in fifty ended in another state."}, "notes": ["A learned potential took the relaxation's first steps, and DFT finished it. No distortion of lower symmetry was looked for, except any that an order of spins or orbitals brings, so the crystal may be unstable against one.", "The values with spin–orbit coupling rest on a further run, with no atom moved. All the others leave it out.", "The hull is built from a list of measured and predicted phases of these elements, in the same method. Most of those were relaxed by a learned potential and then loosely by DFT, which in a few left the potential's cell as it was.", "In our tests the cohesive energies of 22 transition metals missed by 0.4 eV per atom on average, and a compound carries its elements' errors in proportion.", "The states at the Fermi level are averaged over about 0.1 eV.", "A label such as V1 counts that element's sites, in the structure's order.", "The formation energy is relative to bcc V, bcc W and hcp Ru.", "Our list of phases has no other structure of this formula, so none was compared."], "structure": {"cell": {"a": 5.416, "c": 19.374}, "sites": [["V", "3a", 0, 0, 0], ["V", "3a", 0, 0, 0.2298], ["W", "3a", 0, 0, 0.4478], ["Ru", "9b", 0.1663, 0.8337, 0.3378], ["Ru", "9b", 0.1687, 0.8313, 0.5588], ["Ru", "9b", 0.1713, 0.8287, 0.7804]], "relaxed_in": "r²SCAN", "before_relaxation": {"source": "a calculated one, made by putting other elements into a structure from the Materials Project or the Crystallography Open Database and relaxing it with the learned potential PET-OMat", "space_group": "R3m", "cell": {"a": 5.445, "c": 19.544}, "sites": [["V", "3a", 0, 0, 0], ["V", "3a", 0, 0, 0.221], ["W", "3a", 0, 0, 0.4441], ["Ru", "9b", 0.1657, 0.8343, 0.3325], ["Ru", "9b", 0.1685, 0.8315, 0.5552], ["Ru", "9b", 0.1687, 0.8313, 0.7759]]}}, "values": {"formation_energy_eV_per_atom": -0.087, "energy_above_hull_meV_per_atom": 67, "cohesive_energy_eV_per_atom": 6.25, "band_gap_eV": 0.0, "states_at_fermi_level_per_eV_per_atom": 1.06, "unenhanced_sommerfeld_coefficient_mJ_per_K2_per_mol_of_atoms": 2.49, "density_g_per_cm3": 12.1, "volume_Å3_per_atom": 13.67, "magnetic_order": "none", "formation_energy_with_spin_orbit_eV_per_atom": -0.085, "band_gap_with_spin_orbit_eV": 0.0, "states_at_fermi_level_with_spin_orbit_per_eV_per_atom": 1.06, "dimensions_of_bonding": 3, "is_polar": true, "nearest_neighbours_Å": {"V–Ru": 2.6, "Ru–Ru": 2.63, "W–Ru": 2.64}, "neighbours": {"V1": "12 Ru (3 at 2.60, 3 at 2.68 and 6 at 2.71 Å) [anticuboctahedron]", "V2": "12 Ru (3 at 2.61 and 9 at 2.71 Å) [cuboctahedron]", "W": "12 Ru (3 at 2.64, 3 at 2.67 and 6 at 2.71 Å) [anticuboctahedron]", "Ru1": "3 V (1 at 2.61 and 2 at 2.71 Å), 1 W at 2.64 Å and 8 Ru at 2.65 to 2.71 Å [anticuboctahedron]", "Ru2": "3 V (1 at 2.60 and 2 at 2.71 Å), 1 W at 2.67 Å and 8 Ru (4 at 2.68, 2 at 2.69 and 2 at 2.74 Å) [cuboctahedron]", "Ru3": "8 Ru at 2.63 to 2.78 Å, 2 V at 2.68 and 2.71 Å and 2 W at 2.71 Å [anticuboctahedron]"}, "shortest_distances_of_other_pairs_Å": {"V–V": 3.71, "V–W": 3.83}, "lowest_mixture_of_other_formulas": [{"formula": "V3Ru5", "space_group": "Pbam", "share_of_atoms": 0.444, "formation_energy_eV_per_atom": -0.29, "structure_is_by_analogy": true}, {"formula": "WRu7", "space_group": "P-3m1", "share_of_atoms": 0.333, "formation_energy_eV_per_atom": -0.039, "structure_is_from": "our own calculations"}, {"formula": "W3Ru13", "space_group": "P-6m2", "share_of_atoms": 0.222, "formation_energy_eV_per_atom": -0.052, "structure_is_from": "our own calculations"}], "energy_above_that_mixture_meV_per_atom": 67}, "notes_on_the_results": {"notes": ["No lower state came from starting with parallel or opposed spins."]}, "run_times": {"relaxation_and_ground_state": ["r²SCAN single point, 17 runs (12 atoms): from 12 s (242 k-points, light settings) to 38 s (245 k-points, spin-polarised, light settings) on 4 vCPUs (AMD EPYC), summing to 8.6 min.", "r²SCAN single point, 5 runs (spin-polarised, light settings): from 21 s (12 atoms, 245 k-points) to 51 s (24 atoms, 128 k-points) on 16 vCPUs (AMD EPYC), summing to 2.6 min.", "r²SCAN relaxation (12 atoms, 245 k-points, 8 steps): 21 s on 16 vCPUs (AMD EPYC).", "r²SCAN single point with band energies (12 atoms, 320 k-points, bands at 165 k-points): 20 s on 16 vCPUs (AMD EPYC).", "r²SCAN single point with density of states (12 atoms, 128 k-points, 1,024-point k-mesh for the density of states): 11 s on 16 vCPUs (AMD EPYC).", "r²SCAN+SOC single point with density of states (12 atoms, 128 k-points, 1,024-point k-mesh for the density of states): 32 s on 16 vCPUs (AMD EPYC).", "Together these used 99 vCPU-minutes."]}}